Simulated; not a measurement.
{"formula": "ThRu4P12", "space_group": "Im-3", "property": "surface energy and band edges", "of": {"face": "(1 1 0)", "terminations": ["half a plane of P, with P at 0.82 Å beneath it as cut", "half a plane of P, with Ru2P2 at 0.82 Å beneath it as cut"]}, "method": {"name": "r²SCAN on a slab, with HSE06 for the band edges that are marked so", "program": "dft", "known_error": "In our tests on ten faces, ionisation energies were on average 0.4 eV off in HSE06 and 0.8 in r²SCAN, and up to 1.1 and 1.7 too low (MgO), and seven faces' affinities 0.3 and 0.4 eV off on average, and up to 0.9 and 1.2; the surface energy is untested."}, "notes": ["The band edges given are the crystal's own.", "Broken P–P bonds may be left dangling, and a face that rebonds can have a far lower energy and other band edges.", "The surface stress is rough: in our test on one face of a metal, it went from 0.8 to 1.9 N/m with the mesh and the thickness.", "The cut leaves half of one plane on each side, and a face that ends in a whole plane can have very different values.", "The cut breaks 8.7 Ru–P (2.35 Å), 6.5 P–P (2.33 Å) and 4.3 Th–P (3.10 Å) bonds per nm², besides 4.3 Th–Ru (3.50 Å) contacts, for the two new faces together.", "The slab's two sides differ, so its energy and stress are their means, and any pair of numbers is in the order of the terminations.", "The slab is bare and stoichiometric. A learned potential (PET-OMat) chose its cut and starting positions, from which r²SCAN relaxed it, with its middle held. A reconstruction may have been missed.", "The values leave out spin–orbit coupling."], "caution": "Some of these results are doubtful; see the notes after them.", "values": {"mean_surface_energy_J_per_m2": 1.77, "ionisation_energy_eV": [4.89, 4.47], "electron_affinity_eV": [4.67, 4.25], "ionisation_energy_hse06_eV": [5.01, 4.56], "electron_affinity_hse06_eV": [4.63, 4.18], "work_function_eV": [5.21, 4.79], "mean_tensile_surface_stress_averaged_over_directions_N_per_m": 0.2, "outer_atoms_move_out_from_slab_middle_A": [{"P": -0.03}, {"P": -0.11}]}, "structure": {"cell": {"a": 8.074}, "sites": [["Th", "2a", 0, 0, 0], ["Ru", "8c", 0.25, 0.25, 0.25], ["P", "24g", 0, 0.144, 0.3557]], "relaxed_in": "r²SCAN", "starting_structure": "a calculated one from the Materials Project", "slab": {"atoms": 102, "thickness_A": 17.1, "surface_cell": {"a": 6.99, "b": 13.39, "gamma": 100.0}}}, "ground_state": {"method": "r²SCAN", "program": "dft", "energy_above_hull_meV_per_atom": 0, "magnetic_order": "none"}, "notes_on_the_results": {"notes": ["The slab has no gap, because its faces have states of their own or charge passes between them. Moments or a larger reconstruction could open a gap and lower the energy.", "In the slab's middle the Fermi level lies 0.3 eV under the crystal's gap. In a thick crystal, charge would pass between the face and the inside and bend the bands, so the ionisation energy and the affinity may be too low by about as much.", "The band edges in HSE06 rest on its gap for the crystal, of 0.38 eV. In our tests on eight semiconductors of Ru or Ir, HSE06's gaps were 0.3 eV wider than measured on average, and r²SCAN's were the nearer in six.", "HSE06 was run on a mesh that is coarse for a slab with no gap, so its band edges are less sure.", "Another cut of this face gives 1.74 J/m², as the mean of its two sides.", "The remaining notes are on the crystal's structure and ground state.", "In r²SCAN, a gap as narrow as this crystal's is often half the real one, or less."]}, "run_times": {"this_property": ["The learned potential PET-OMat, first guess at the structure, which DFT may not use (17 atoms): 8 s on 4 vCPUs (AMD EPYC).", "The learned potential PET-OMat, screening and relaxations of candidate slabs, 4 runs: from 53 s (at most 128 atoms, 1 face) to 3.0 min (at most 128 atoms, 7 faces) on 16 vCPUs (AMD EPYC), summing to 8.4 min.", "r²SCAN single point, 30 runs: from 9 s (51 atoms, 9 k-points, cell with vacuum) to 10 min (102 atoms, 40 k-points, cell with vacuum) on 16 vCPUs, summing to 89 min.", "r²SCAN single point, 3 runs: from 43 s (17 atoms, 150 k-points) to 50 s (17 atoms, 144 k-points) on 4 vCPUs (Intel Xeon), summing to 2.3 min.", "r²SCAN relaxation in a fixed cell, 15 runs (cell with vacuum): from 33 s (51 atoms, 9 k-points, 6 steps) to 9.7 min (102 atoms, 24 k-points, 7 steps) on 16 vCPUs (Intel Xeon), summing to 50 min.", "HSE06 single point (17 atoms, 4×4×4 k-mesh): 21 s on 16 vCPUs (AMD EPYC).", "HSE06 single point with band energies (17 atoms, 4×4×4 k-mesh, bands at 2 k-points): 50 s on 16 vCPUs (AMD EPYC).", "r²SCAN single point with band energies, 2 runs (17 atoms, bands at 1 k-point): 15 s (4×4×4 k-mesh) and 16 s (5×5×5 k-mesh) on 4 vCPUs (Intel Xeon).", "HSE06 single point, 5 runs (cell with vacuum): from 1.8 min (34 atoms, 9 k-points) to 7.7 min (68 atoms, 6 k-points) on 16 vCPUs, summing to 24 min.", "Together these used 46 vCPU-hours.", "These runs were for 5 cuts of its faces together."]}}